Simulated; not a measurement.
{"formula": "ScTa4B6", "space_group": "Cmmm", "property": "optical response and colour of a metal", "method": {"name": "r²SCAN", "program": "dft", "known_error": "In our tests on 21 metals, its reflectance near 633 nm missed the measured one by 4 percentage points in the median, but by 19 to 28 in copper, TiN and AuAl₂, and in an earlier test by 38 in VN."}, "notes": ["The spectrum is that of independent particles, without local fields or spin–orbit coupling. The free electrons' damping isn't calculated, but taken as 0.1 eV. The transitions between bands are smeared by 0.1 eV, and their lifetimes, which would smooth peaks and dips, are left out.", "A reflectance is a flat surface's at normal incidence, and the colour is that of its mirror reflection in daylight. They and ε are means over polarisations. The film is free-standing and has that mean ε, and the sunlight is AM1.5G. The sphere is far smaller than the wavelength, and a value for a range is a mean over photon energy.", "The lowest plasmon is taken as the first energy at which ε₁ rises through zero with an ε₂ under 2, or under 5 if that zero is sharp. The strongest peak of energy loss can lie far higher. Over 8 eV ε₁ often grazes zero, so the plasmon can be many eV wide, and another zero could have counted. Its energy hasn't been tested against measurement."], "structure": {"cell": {"a": 3.139, "b": 22.796, "c": 3.327}, "sites": [["Sc", "2a", 0, 0, 0], ["Ta", "4i", 0, 0.3849, 0], ["Ta", "4j", 0, 0.1946, 0.5], ["B", "4i", 0, 0.2731, 0], ["B", "4j", 0, 0.0828, 0.5], ["B", "4j", 0, 0.4598, 0.5]], "relaxed_in": "r²SCAN", "starting_structure": "a calculated one, made by putting other elements into a structure from the Materials Project or the Crystallography Open Database and relaxing it with the learned potential PET-OMat"}, "values": {"unscreened_plasma_energy_of_free_electrons_eV": 3.86, "least_unscreened_plasma_energy_over_polarisations_eV": 2.97, "polarisation_of_plasmon_and_onset": "along a", "lowest_plasmon_eV": 22.48, "interband_onset_eV": null, "reflectance_percent": {"450 nm": 44, "550 nm": 49, "633 nm": 50, "650 nm": 51}, "permittivity_at_633_nm": {"ε1": 2.8, "ε2": 19}, "interband_ε2": {"0.5 eV": 45, "0.75 eV": 35, "1 eV": 32, "1.25 eV": 30, "1.5 eV": 25, "2 eV": 18, "3 eV": 14, "5 eV": 11}, "colour_CIELAB": {"L*": 75, "a*": 1, "b*": 5, "C*": 5}, "sunlight_absorbed_by_an_opaque_piece_percent": 45, "daylight_through_a_10_nm_film_percent": 26, "width_of_hyperbolic_range_eV": 0.0, "absorption_of_a_small_sphere_in_water_um2_per_um3": {"400 to 700 nm": 14, "700 to 1350 nm": 5.1}, "mean_interband_ε2_from_800_to_2500_nm": 32}, "ground_state": {"method": "r²SCAN", "program": "dft", "energy_above_hull_meV_per_atom": 0, "magnetic_order": "none"}, "notes_on_the_results": {"notes": ["The free electrons' plasma energy is 3.86 eV (5.0 along a, 3.0 along b and 3.3 along c). The plasmon is given for light polarised along a, where the crystal conducts best. That polarisation's ε₁ first rises through zero at 1.98 eV, but with an ε₂ of 15 that is too damped to count as a plasmon. The lowest zero that is sharp, or has little loss, is the plasmon at 22.48 eV.", "For light polarised along a, the ε₂ of the transitions between bands is already over 1 at 0.3 eV, the lowest energy that is looked at, so no onset is given. A clear window, in which it stays under 1 just above the plasmon, is looked for only where the plasmon lies under 5 eV.", "At 633 nm, by axis, ε is −0.31 + 15i along a, 4.4 + 23i along b and 4.2 + 19i along c. Depending on the polarisation, it reflects 49% along a, 53% along b and 49% along c, a contrast of 4 points.", "The absorption of a small sphere of it in water has no strong, clear peak between 0.5 and 5 eV, but rises to 44 μm² per μm³ by 5 eV. The sphere's plasmon needs ε₁ near −3.5 and a small ε₂.", "From 5.93 eV to 8 eV, the highest that is looked at, ε₁ is negative for one polarisation and positive for another, and that is the widest of several such stretches. But to count as hyperbolic it has to be larger in size than ε₂ in both, and no such range is 0.05 eV wide. Within that stretch it comes nearest at 7.76 eV, where ε is 0.03 + 7.1i along a, 1.1 + 7.3i along b and −1.1 + 6.9i along c."]}, "run_times": {"this_property": ["r²SCAN single point with independent-particle optics (11 atoms, 630 k-points, 315-point k-mesh for the optics, 107 bands, k·p interpolation between the k-points): 78 s on 4 vCPUs (AMD EPYC)."]}}